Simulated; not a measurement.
{"formula": "Ta3WMo2", "space_group": "P4/mmm", "property": "electric field gradients and quadrupole couplings", "method": {"name": "r²SCAN", "program": "dft", "known_error": "In our tests on 74 crystals, 83 quadrupole couplings of various elements lay typically 10% from the measured ones, and within 25% four times in five, though small ones can be far off."}, "notes": ["Spin–orbit coupling is left out, which can move the gradients at and beside Ta and W. In our tests it moved some heavy elements' by next to nothing, and Bi's in Bi₂Se₃ by over half."], "caution": "Some of these results are doubtful; see the notes after them.", "values": {"sites": null}, "structure": {"cell": {"a": 3.219, "c": 9.664}, "sites": [["Ta", "1a", 0, 0, 0], ["Ta", "2g", 0, 0, 0.3322], ["W", "1d", 0.5, 0.5, 0.5], ["Mo", "2h", 0.5, 0.5, 0.1665]], "relaxed_in": "r²SCAN", "starting_structure": "a calculated one from the Alexandria database"}, "ground_state": {"method": "r²SCAN", "program": "dft", "energy_above_hull_meV_per_atom": 5, "magnetic_order": "none"}, "notes_on_the_results": {"notes": ["The gradients are for atoms at rest. Vzz is the tensor's principal value of largest size, in 10²¹ V/m², and η its asymmetry. C_Q is the size of eQVzz/h, for ⁹⁵Mo, which has spin 5/2 and Q = −22 mb (Stone, IAEA, INDC(NDS)-0833, 2021). A site's number counts its element's sites in the structure's order. None is given as a value, since a gradient at Mo didn't settle.", "The gradient at Mo didn't settle, since its Vzz of about −0.21 changes by 0.07 on a coarser mesh of k-points.", "Vzz at other sites: Ta1 −0.01, Ta2 +0.20, W +0.78. Vzz at Ta is unsure, since it changes much with the k-points.", "At another element's site that isn't called unsure, a coarser mesh of k-points may change the gradient by up to a quarter, or by 0.04 × 10²¹ V/m² where it is small."]}, "run_times": {"this_property": ["r²SCAN single point with electric field gradients (6 atoms, 3,888 k-points): 10 s on 16 vCPUs (AMD EPYC).", "r²SCAN single point with electric field gradients (6 atoms, 1,960 k-points): 19 s on 4 vCPUs (AMD EPYC).", "Together these used 3.9 vCPU-minutes."]}}